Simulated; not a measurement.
{"formula": "PdGe2", "space_group": "Cmce", "property": "plasma frequency and Fermi velocity", "method": {"name": "r²SCAN", "program": "The DFT code and BoltzTraP2 26.3.1", "known_error": "In our tests on 28 metals, its plasma frequencies missed the measured ones by 13% in the median and were mostly too high, most of all in the magnets Fe and FeSn, at 1.7 and 2.6 times the measured."}, "notes": ["BoltzTraP2 interpolated the bands from 1128 irreducible k-points. The sums over the Fermi surface are at 300 K, without spin–orbit coupling. The plasma frequency is Drude's, unscreened. All electrons are taken to have one mean free path λ, which isn't calculated. Correlations that make electrons heavier are left out."], "caution": "The crystal's structure or ground state is in some doubt; see the notes after the results.", "values": {"plasma_frequency_eV": 4.99, "rms_fermi_velocity_1e5_m_per_s": 7.07, "resistivity_times_mean_free_path_1e-16_ohm_m2": 14.9, "lowest_plasma_frequency_eV": 3.06, "highest_plasma_frequency_eV": 5.77, "resistivity_times_mean_free_path_along_best_axis_1e-16_ohm_m2": 11.5, "resistivity_times_mean_free_path_along_worst_axis_1e-16_ohm_m2": 34.6}, "structure": {"cell": {"a": 11.619, "b": 5.998, "c": 5.989}, "sites": [["Pd", "8d", 0.1173, 0, 0], ["Ge", "8e", 0.25, 0.2442, 0.25], ["Ge", "8f", 0, 0.1493, 0.3495]], "relaxed_in": "r²SCAN", "starting_structure": "a calculated one from the Alexandria database"}, "ground_state": {"method": "r²SCAN", "program": "dft", "energy_above_hull_meV_per_atom": 137, "magnetic_order": "none"}, "notes_on_the_results": {"notes": ["The plasma frequency is 5.77 eV along c, 5.67 along b and 3.06 along a, with a root mean square of 4.99. On their own k-mesh, these sums have 0.33 states per eV and atom at the Fermi level.", "The resistivity times λ is 11.5 × 10⁻¹⁶ Ω m² along c, 11.8 along b and 34.6 along a, with a harmonic mean of 14.9.", "The remaining notes are on the crystal's structure and ground state.", "Another structure of this formula, one built by analogy with a form of PtGe₂, in space group Pnnm, lies 32 meV per atom below the crystal."]}, "run_times": {"this_property": ["r²SCAN single point with band energies, 7 runs (12 atoms, 240 k-points): from 11 s (bands at 69 k-points) to 39 s (bands at 170 k-points) on 16 vCPUs, summing to 2.9 min.", "BoltzTraP2, band interpolation and Boltzmann transport, 4 runs (12 atoms, 5 bands): from 6 s (170 irreducible k-points) to 11 s (453 irreducible k-points) on 4 vCPUs (AMD EPYC), summing to 32 s.", "Together these used 49 vCPU-minutes."]}}